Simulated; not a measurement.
{"material": "amorphous Al₄₅B₂₇Si₂₃Ba₅ oxide", "nominal_atomic_percent": {"Al": 17.37, "B": 10.42, "Ba": 1.93, "O": 61.39, "Si": 8.88}, "how_its_cells_were_made": "The learned potential PET-MAD-S 1.6 cooled 6 melts of about 101 atoms (starting temperature 3800 to 4400 K) at 110 to 120 K/ps, with its pressure corrected to DFT's, to 45% of their starting temperature, and then to 300 K in a few ps. VASP, in r²SCAN+rVV10 without spin, then relaxed each glass's atoms and volume at 0 K. Springs kept the hot anions from pairing. So fast a quench leaves more disorder than a real glass has, and the composition may really crystallise or unmix.", "cell": "Number 6 of 6. One cell's values scatter about the glass's.", "atoms_in_the_cell": {"Al": 17, "B": 11, "Ba": 2, "O": 62, "Si": 9}, "structure": {"method": "A learned potential's quench, last relaxed in r²SCAN+rVV10 by our DFT code.", "cubic_cell_side_angstrom": 11.447, "positions_angstrom": {"Al": [[7.05, 3.18, 0.18], [5.59, 7.39, 4.9], [9.01, 1.6, 2.43], [7.96, 3.34, 6.09], [5.66, 9.74, 2.63], [2.57, 4.37, 7.39], [4.53, 7.3, 2.33], [1.83, 9.77, 0.3], [4.42, 7.0, 7.82], [1.77, 4.53, 1.22], [4.32, 5.13, 11.24], [5.99, 5.14, 2.46], [7.24, 2.71, 8.37], [4.5, 2.06, 0.35], [6.97, 8.62, 0.27], [1.3, 6.85, 7.33], [8.94, 1.69, 10.63]], "B": [[7.08, 6.88, 9.21], [3.59, 7.86, 10.23], [8.6, 5.13, 8.18], [2.62, 9.18, 8.32], [1.54, 11.13, 9.3], [11.19, 5.16, 7.96], [8.39, 5.14, 1.9], [3.21, 10.99, 2.44], [6.92, 0.25, 11.34], [3.19, 3.05, 2.78], [0.25, 1.67, 9.64]], "Ba": [[10.35, 7.18, 10.91], [2.47, 8.89, 4.85]], "O": [[7.42, 4.76, 1.02], [9.29, 11.38, 1.89], [6.9, 10.48, 0.62], [6.21, 2.91, 5.45], [7.15, 7.75, 10.27], [0.85, 2.79, 10.17], [1.73, 8.56, 7.51], [8.26, 2.03, 7.15], [5.72, 8.34, 1.43], [5.33, 3.64, 11.28], [0.77, 6.78, 5.66], [0.41, 3.54, 1.46], [3.01, 3.49, 8.77], [10.18, 2.62, 3.17], [10.41, 1.42, 9.89], [4.92, 8.66, 3.8], [4.0, 6.57, 10.27], [0.02, 4.91, 3.77], [4.88, 5.86, 1.26], [2.88, 6.1, 7.65], [4.09, 1.28, 6.05], [8.52, 4.55, 5.03], [7.77, 5.83, 2.96], [2.12, 10.72, 1.73], [8.33, 6.2, 9.01], [2.75, 4.22, 11.21], [1.07, 10.56, 10.42], [2.83, 7.69, 2.37], [7.8, 1.73, 3.67], [3.89, 3.89, 6.36], [6.01, 6.66, 8.45], [7.57, 4.42, 7.61], [4.46, 10.79, 1.99], [1.1, 6.12, 0.99], [5.2, 6.2, 3.64], [3.66, 2.2, 1.82], [9.89, 4.69, 7.95], [2.86, 4.35, 2.54], [7.82, 2.97, 10.0], [3.03, 11.31, 3.86], [9.78, 6.79, 4.56], [6.0, 3.46, 2.83], [7.32, 10.02, 3.09], [3.03, 2.53, 4.05], [0.66, 8.59, 0.9], [5.58, 2.46, 7.98], [4.54, 7.66, 6.23], [7.25, 7.0, 5.26], [3.3, 1.66, 10.63], [5.29, 1.09, 3.81], [8.6, 8.77, 1.04], [3.1, 8.67, 11.15], [9.71, 4.96, 1.81], [7.86, 0.32, 10.4], [6.13, 1.32, 0.29], [0.78, 4.53, 7.33], [0.45, 7.48, 3.24], [0.01, 6.43, 8.49], [2.56, 10.5, 8.58], [8.54, 2.29, 0.84], [3.69, 8.38, 8.85], [1.05, 0.86, 8.84]], "Si": [[3.8, 1.18, 4.44], [2.47, 2.94, 10.13], [6.35, 2.3, 3.87], [1.31, 7.46, 1.85], [8.33, 6.07, 4.57], [4.86, 2.64, 6.57], [11.34, 6.42, 4.35], [10.84, 3.94, 2.6], [8.26, 10.18, 1.82]]}}, "density": {"method": "The volume that VASP's r²SCAN+rVV10 gave after the learned potential's quench.", "known_error": "It was 4% from the measured density (root mean square) in 45 oxide glasses and dense films.", "caution": "Some of these results are doubtful; see the notes after them.", "g_per_cm3": 2.32, "notes_on_the_results": {"caution": ["In this cell, 9.7% of the volume lies over 2.2 Å from any atom, where another cell of this glass has 2%. Such holes can put the density, the conductivity and the dielectric constants far under a dense film's."]}}, "thermal_conductivity": {"method": "Calculated by the harmonic theory of Allen and Feldman, in r²SCAN+rVV10 without spin, by our plane-wave PAW DFT code. That relaxed the cell's atoms again at its volume, to 0.003 eV/Å, and found its force constants by perturbation theory, at 500 eV and Γ. They were interpolated to 4×4×4 wavevectors, with the long-ranged forces of the Born charges. A mode's diffusivity sums its couplings to the others by the heat flux, and we gave that sum's delta function a Gaussian's standard deviation of 1.6 meV, which is four spacings of the lower half of the modes. The modes have Bose–Einstein statistics, and the structure is frozen at every temperature. Anharmonicity, the long free paths of sound waves, any electrons' heat and a film's interfaces are left out.", "known_error": "It usually reads low, and it failed its check on films. For about 55 bulk oxide glasses at room temperature, it gave a median 0.8 of the measured value, and 0.65 to 1.1 for eight in ten. About a quarter of those were measured as diffusivities, which we multiplied by our own heat capacities. For 19 oxide and nitride films the median was 0.8 too, but that range was 0.5 to 1.6, and it predicted the changes between one laboratory's films no better than assuming none. In–Zn and In–Ga–Zn oxides read 0.45 to 0.75, and no oxide of Hf or Zr could be checked. Other temperatures are nearly unchecked, and the cold values can be much lower still, as Si₃N₄'s was at 100 K.", "at_300_k_w_per_m_k": 0.678, "along_x_y_and_z_at_300_k_w_per_m_k": [0.79, 0.575, 0.669], "by_temperature_w_per_m_k": {"100 K": 0.32, "150 K": 0.452, "200 K": 0.55, "250 K": 0.623, "300 K": 0.678, "400 K": 0.752, "500 K": 0.797, "600 K": 0.826}}, "dielectric_response": {"method": "Perturbation theory in r²SCAN+rVV10 by our DFT code, on a shifted 2×2×2 mesh, with the ions' part from the harmonic modes at Γ. One soft mode can dominate that part in a cell.", "known_error": "These weren't themselves checked against measurements. In 356 oxide cells both constants were a median 2% above those of a method in VASP, whose static constant erred by about 25% against measured oxides. That one was 1.6 to 1.8 times too high for five of nine films with much La or Zr, and only 0.4 to 0.6 of the four highest measured constants, those of Nb₂O₅, SrTa₂O₆, LaLuO₃ and a bismuth borate.", "electronic_dielectric_constant": 2.2, "static_dielectric_constant": 5.01, "mean_born_charges_e": {"Al": 2.59, "B": 2.12, "Ba": 2.56, "O": -1.6, "Si": 2.99}}, "run_times": ["r²SCAN+rVV10 relaxation, perturbation theory with a field and Allen–Feldman sums in our DFT code (101 atoms): 782 s on 16 vCPUs (AMD EPYC)."]}